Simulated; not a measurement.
{"formula": "HfNiRhPd", "space_group": "Pmmm", "property": "magnetic ground state among collinear orders", "method": {"name": "r²SCAN", "program": "dft", "known_error": "On metals of V to Ni other than oxides and halides in our tests, it told rightly whether a magnet has a net moment or is an antiferromagnet in 82 of 96, made strong magnets' net moments 14% too large on average, and gave moments to 13 of 22 that have no magnetic order. Its competing phases and elements may have used any of our builds. Put on one zero, their energies agreed within 0.13 meV per atom in nine of ten, but about one magnetic run in fifty ended in another state."}, "notes": ["The moments are spins alone, and a site's is that within a sphere whose radius is about 0.4 of its atom's shortest bond.", "The values with spin–orbit coupling rest on a further run, with no atom moved and the spins started along c. All the others leave it out.", "Moments that are too large can reverse the polarisation's sign, as they do in iron.", "In our tests r²SCAN made most magnetic metals' net moments too large, a few by over half. A weak moment can be several times too large, and even a large one may not be real."], "caution": "Some of these results are doubtful; see the notes after them.", "values": {"magnetic_order": "ferromagnetic", "kind_of_order_is_decided_in_this_method": true, "net_moment_μB_per_formula_unit": 0.6, "magnetisation_T": 0.12, "site_moments_μB": {"Hf": -0.06, "Ni": 0.5, "Rh": 0.2, "Pd": 0.1}, "spin_polarisation_at_fermi_level_percent": -68, "with_spin_orbit": {"sizes_of_spin_moments_μB": {"Ni": 0.5, "Rh": 0.2}, "net_spin_moment_μB_per_formula_unit": 0.61}, "without_it_on_the_same_k_points": {"sizes_of_spin_moments_μB": {"Ni": 0.5, "Rh": 0.2}, "net_spin_moment_μB_per_formula_unit": 0.6}, "list_of_orders": [{"order": "parallel spins", "energy_meV_per_magnetic_atom": 0}, {"order": "spins opposed in none of the Ni–Ni pairs at 3.79 Å, none at 3.83 Å and all at 4.01 Å (0.2 μB on Ni and no moment on Rh)", "energy_meV_per_magnetic_atom": 30}, {"order": "spins opposed in all of the Ni–Ni pairs at 3.79 Å, all at 3.83 Å and all at 4.01 Å (0.3 μB on Ni and no moment on Rh)", "energy_meV_per_magnetic_atom": 31}, {"order": "spins opposed in all of the Ni–Ni pairs at 3.79 Å, none at 3.83 Å and none at 4.01 Å (0.3 μB on Ni and no moment on Rh)", "energy_meV_per_magnetic_atom": 35}]}, "structure": {"cell": {"a": 3.795, "b": 3.831, "c": 4.002}, "sites": [["Hf", "1a", 0, 0, 0], ["Ni", "1g", 0, 0.5, 0.5], ["Rh", "1f", 0.5, 0.5, 0], ["Pd", "1d", 0.5, 0, 0.5]], "relaxed_in": "r²SCAN", "starting_structure": "a calculated one from the Alexandria database"}, "ground_state": {"method": "r²SCAN", "program": "dft", "energy_above_hull_meV_per_atom": 27}, "notes_on_the_results": {"notes": ["By their coarse meshes of k-points, the list's energies can be several meV off.", "The polarisation is averaged over about 0.1 eV, and is negative since it favours the minority spin.", "This is the lowest state found from 11 collinear starts. The list's distances and energies, per Ni, are from rougher runs with fewer k-points, on the structure relaxed from parallel spins. With the two compared states relaxed and with the full k-points, the best other state (spins opposed in all of the pairs at 3.79 Å, all at 3.83 Å and all at 4.01 Å) lies 28 meV per Ni higher. The list leaves out further states, from +38 up."]}}